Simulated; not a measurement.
{"formula": "HoFeO3", "space_group": "Pnma", "property": "relaxed structure and ground state", "method": {"name": "PBE+U (U = 3.5 eV on Fe)", "program": "our DFT code", "in_general": "The crystal is relaxed with density functional theory in our DFT code, a plane-wave PAW code, using PBE+U, with spin. That is PBE, a GGA functional, with Dudarev's U of 2.4 eV on V, 2.8 eV on Cr, 3.9 eV on Mn, 3.5 eV on Fe, 3.32 eV on Co, 6.2 eV on Ni, 4.38 eV on Mo and 6.2 eV on W. DFT starts from a learned potential's guess (PET-MAD or PET-OMat) where that lies near the starting structure, and from the starting structure too where the guess goes far. A few collinear magnetic orders are tried wherever a moment survives, and the relaxation keeps the starting symmetry unless such an order, or an order of the orbitals, lowers it. All this is at 0 K, for perfectly ordered crystals, without zero-point energy, spin–orbit coupling or long-range dispersion forces. Each U acts on the metal's d orbitals, made orthogonal to its neighbours' orbitals. The values are those that Wang et al. use (2021, Sci. Rep. 11, 15496), but we refitted V's, Cr's and Fe's to measured enthalpies, since theirs act on other orbitals and are too strong on these. With a U the d electrons can settle in several states, so our DFT code searches for the lowest within the cell. Where its orbitals have less symmetry than the crystal, the atoms are free to follow.", "caveats": ["Holding 4f in the core leaves false steps in formation energy. Beyond La's own error against measurement, our sesquioxides in plain PBE are bound too weakly by 0.5 eV for each Pr, 0.3 for Nd and 0.2 for Sm or Lu, while Gd to Tm lie within 0.1.", "The steps are smaller in halides and alloys. The energy above competing phases mostly cancels these steps. A frozen 4f shell overstates the lanthanides' contraction. In our r²SCAN tests against measured cells, insulators' volumes were typically 2% too large with Pr or Nd and 1 to 2% too small with Dy to Tm, against 0.5% too large with Y, La or Lu.", "The reference energies of O₂, F₂, Cl₂ and each metal with a U, and most values of U, were fitted to measured formation enthalpies, which may have included this crystal's.", "Our PAW files hold the 4f electrons of Ho in the core, as those of a trivalent ion, so its 4f moments and levels are left out unless a method treats that shell by name."]}, "notes": ["Ho is calculated as trivalent, with its 4f electrons held in the core, so their moment and levels are left out. Its PAW file is pslibrary's, regenerated by Quantum ESPRESSO 7.5's atomic code with an added f projector that was set by agreement with VASP."], "structure": {"cell": {"a": 5.635, "b": 7.692, "c": 5.297}, "sites": [["Ho", "4c", 0.0705, 0.25, 0.4789], ["Fe", "4a", 0, 0, 0], ["O", "4c", 0.4555, 0.25, 0.619], ["O", "8d", 0.1947, 0.5611, 0.6924]], "relaxed_in": "PBE+U (U = 3.5 eV on Fe)", "starting_structure": "a measured one from the Crystallography Open Database", "before_relaxation": {"space_group": "Pnma", "cell": {"a": 5.591, "b": 7.602, "c": 5.278}, "sites": [["Ho", "4c", 0.068, 0.25, 0.4822], ["Fe", "4a", 0, 0, 0], ["O", "4c", 0.4605, 0.25, 0.6091], ["O", "8d", 0.1948, 0.556, 0.6924]]}}, "values": {"volume_Å3_per_atom": 11.48, "density_g_per_cm3": 7.78, "formation_energy_eV_per_atom": -2.799, "band_gap_eV": 2.12, "least_direct_gap_eV": 2.12, "magnetic_order_without_4f_moments": "antiferromagnetic", "net_spin_moment_without_4f_moments_μB_per_formula_unit": 0.0, "largest_atomic_spin_moment_without_4f_moments_μB": 3.83}, "measured": ["Measured at an unlisted temperature: a = 5.591 Å, b = 7.602 Å and c = 5.278 Å (Marezio et al., Acta Crystallographica B 26, 2008, 1970; COD 2107086). The relaxed volume is 2.4% larger. In the measured cell, the relaxed fractional coordinates put every atom within 0.06 Å of its measured place."], "notes_on_the_results": {"notes": ["Relaxed HoFeO₃: space group Pnma, 20 atoms in the primitive cell, 11.48 Å³ per atom, 7.78 g/cm³", "Neighbours: Ho has 8 O at 2.23 to 2.74 Å [1 more O at 3.23 Å]. Fe has 6 O (2 at 2.02, 2 at 2.04 and 2 at 2.05 Å) [FeO₆ octahedron]. O1 has 2 Fe at 2.04 Å and 2 Ho at 2.23 and 2.29 Å. O2 has 2 Fe at 2.02 and 2.05 Å (143° apart) and 3 Ho (1 at 2.27, 1 at 2.48 and 1 at 2.74 Å). The shortest Ho–Fe distance is 3.09 Å, Ho–Ho 3.72 Å and Fe–Fe 3.85 Å.", "Formation energy: −2.799 eV per atom, from hcp Ho (space group P6_3/mmc), Fe's fitted energy and O₂'s fitted energy.", "Holding 4f in the core leaves false steps in formation energy. Beyond La's own error against measurement, our sesquioxides in plain PBE are bound too weakly by 0.5 eV for each Pr, 0.3 for Nd and 0.2 for Sm or Lu, while Gd to Tm lie within 0.1. The steps are smaller in halides and alloys. The energy above competing phases mostly cancels these steps. A frozen 4f shell overstates the lanthanides' contraction. In our r²SCAN tests against measured cells, insulators' volumes were typically 2% too large with Pr or Nd and 1 to 2% too small with Dy to Tm, against 0.5% too large with Y, La or Lu.", "Magnetism: antiferromagnetic, with no net moment. Spins are opposed in all of the Fe–Fe pairs at 3.85 Å and in all at 3.87 Å. The spins form alternating (110) layers, 2.3 Å apart. The pairs that O bridges at over 140° are Fe–O–Fe at 3.85 Å (141°) and 3.87 Å (143°), all opposed. The moments within atomic spheres, whose radii are about 0.4 of each atom's shortest bond and so grow with it, are Fe ±3.83 μB. Ho's 4f moment is left out, since its 4f electrons are held in the core.", "This is the lowest state found from 18 collinear starts. On the structure relaxed from parallel spins, rougher runs with fewer k-points give the states these energies in meV per Fe, by the share of Fe–Fe pairs that are opposed: this order (all at 3.86 Å, all at 3.88 Å and none at 5.32 Å), −231; half at 3.86 Å, all at 3.88 Å and none at 5.32 Å, −201; none at 3.86 Å, all at 3.88 Å and none at 5.32 Å, −169; all at 3.86 Å, half at 3.88 Å and none at 5.32 Å, −161; parallel, 0. With each relaxed and with the full k-points, this state lies 237 meV per Fe below parallel spins. The list leaves out further states, from −159 up.", "Occupations of the d shells' natural orbitals, out of 1 for each spin, with U = 3.5 eV on Fe: Fe, majority 1.00 × 3, 0.99, 0.98 and minority 0.31, 0.29, 0.11, 0.10, 0.09.", "Band gap (PBE+U): 2.12 eV, direct, at the zone-boundary point k = (0, 0.5, 0.5). Here k is in the reciprocal axes of the conventional cell."]}, "run_times": {"this_calculation": ["The learned potential PET-OMat, first guess at the structure, which DFT may not use (20 atoms): 7 s on 4 vCPUs (AMD EPYC).", "Our DFT code, PBE+U single point, 18 runs: from 8 s (20 atoms, 72 k-points, light settings) to 3.4 min (20 atoms, 54 k-points, spin-polarised) on 4 vCPUs, summing to 19 min.", "Our DFT code, PBE+U single point, 7 runs (spin-polarised): from 12 s (20 atoms, 72 k-points, light settings) to 31 s (20 atoms, 180 k-points) on 16 vCPUs, summing to 2.2 min.", "Our DFT code, PBE+U relaxation, 3 runs (20 atoms, spin-polarised): from 18 s (36 k-points, 6 steps) to 4.6 min (54 k-points, 14 steps) on 16 vCPUs, summing to 5.3 min.", "Our DFT code, PBE+U search for the lowest filling of the orbitals (20 atoms, 18 k-points, spin-polarised, light settings): 57 s on 4 vCPUs (Intel Xeon).", "Our DFT code, PBE+U single point with band energies, 2 runs (20 atoms, 180 k-points, spin-polarised): 14 s (bands at 5 k-points) and 44 s (bands at 101 k-points) on 16 vCPUs.", "Together these used 3.6 vCPU-hours."]}}